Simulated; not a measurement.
{"formula": "TiMnCo2", "space_group": "P4/mmm", "property": "magnetocrystalline anisotropy and orbital moments", "method": {"name": "r²SCAN with spin–orbit coupling, in the projected form, by second variation, summed by tetrahedra, without the spins' canting", "program": "dft", "known_error": "On 20 ferromagnetic metals in our tests, given their measured structures and orders, it had the measured easy direction for 16 and the anisotropy constant within a factor of two for 10, but another order can reverse its sign. r²SCAN has no unique form for spins that can tilt. On 60 random magnets with small cells, in the DFT code but with smearing, older PAW data and coarser k-meshes, the spin–orbit part in its multicollinear form, which we trust less, differed from the projected form's by a median of 21%, and had the other sign for 6."}, "notes": ["The anisotropy field is 2K/M, the magnetic hardness is √(K/μ₀M²), and the bound on the energy product is for a coercivity as large as that field.", "The anisotropy is for 0 K, and includes the dipolar energy. We haven't tested the orbital moments against measurements.", "The remaining notes are on the crystal's structure and ground state.", "r²SCAN can give a metal moments that are too large, or that the real one lacks, and can choose the wrong order."], "values": {"anisotropy_constant_MJ_per_m3": 0.51, "anisotropy_energy_meV_per_magnetic_atom": 0.053, "easy_axis": "c", "direction_is_clear_of_the_k_point_error": true, "anisotropy_field_T": 1.1, "magnetic_hardness_parameter": 0.69, "bound_on_the_energy_product_kJ_per_m3": 269, "spin_magnetisation_T": 1.16, "orbital_moments_μB": {"spins along c": {"Ti": -0.015, "Mn": 0.016, "Co": 0.042}, "spins along a": {"Ti": -0.015, "Mn": 0.014, "Co": 0.044}}}, "structure": {"cell": {"a": 4.069, "c": 3.014}, "sites": [["Ti", "1a", 0, 0, 0], ["Mn", "1c", 0.5, 0.5, 0], ["Co", "2e", 0, 0.5, 0.5]], "relaxed_in": "r²SCAN", "starting_structure": "a calculated one from the Open Quantum Materials Database"}, "ground_state": {"method": "r²SCAN", "program": "dft", "energy_above_hull_meV_per_atom": 0, "magnetic_order": "ferrimagnetic"}, "notes_on_the_results": {"notes": ["Spin–orbit coupling is added to the collinear state by second variation. In r²SCAN the spin moments within atomic spheres are Ti −0.64, Mn 3.37, Co 1.38 μB. The magnetic atoms are taken to be those of Mn and Co.", "The easy axis is c. Spins at right angles to it, along a, cost 0.053 meV per magnetic atom more, so K = 0.51 MJ/m³.", "In meV per magnetic atom, the energy along a less that along c is made of +0.0263 from spin–orbit coupling in second variation with smearing, +0.0002 from removing the smearing and +0.0267 from the dipolar fields between the atoms (without a sample's shape). Half the change in each element's spin–orbit energy is Ti −0.0014, Mn +0.0038, Co +0.0235. That splits what two elements cause together equally between them, and would add up to the first part if second order were exact.", "Orbital moments are means over a site's atoms, projected on orthogonalised (Löwdin) atomic orbitals, in second variation, and positive where parallel to the atom's spin.", "The dipolar part is summed over the spin density of the run without spin–orbit coupling. It leaves out each atom's field on itself, taking an atom to be all the points that lie nearest to it. With touching spheres as the atoms, it would be +0.0273 meV per magnetic atom, in place of +0.0267.", "In its projected form, r²SCAN sees the spin density only along the direction that is being tested, so a tilt of the spins away from that direction has no exchange field. Symmetry lets the spins cant when they lie along some of these directions. The projected form leaves out the energy of that canting, which can exceed the whole anisotropy, and reverse its sign.", "The finest k-mesh has 6,912 points. The directions' energies are summed on it by tetrahedra, which have no smearing but converge more slowly with the k-mesh. The density, the spin and orbital moments and the elements' shares have a Gaussian smearing of 0.1 eV. The PAW data and the cutoff, of 561 eV, are the defaults of the DFT code."]}, "run_times": {"this_property": ["r²SCAN single point (4 atoms, 864 k-points, spin-polarised): 10 s on 4 vCPUs (Intel Xeon).", "NumPy and SciPy, dipolar sum over the spin density: 1 s on 4 vCPUs (Intel Xeon).", "r²SCAN single point with force-theorem magnetic anisotropy, continued from the converged state (4 atoms, 864 k-points, 6,912-point k-mesh for the non-self-consistent bands, spin-polarised): 59 s on 4 vCPUs (Intel Xeon).", "Together these used 4.7 vCPU-minutes."]}}